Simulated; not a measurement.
{"fragment": "Mo(C6H6)(CO)", "formula": "MoC7H6O", "covered_by": "O*, 9 in the cell, or 8.0 a nm²", "abbreviations": {"C6H6": "benzene, C6H6"}, "face": "Mo(110)", "about": "Part of a network of reactions for the thermal atomic layer deposition of Mo on itself. The slab was cut from the crystal at rev-vdW-DF2's lattice (a = 3.149 Å), and is 6.7 Å thick, with its lowest 50% of atoms held. In rev-vdW-DF2's tests of this slab with Cl, CO and an adatom, a finer k-mesh than the energies' moved an energy of adsorption by up to 0.03 eV (1.5%), a wider cell (where the site was the same) by 0.02 eV (0.8%), and more held layers by 0.02 eV (0.9%), where the percentages are of those energies' mean size. ", "method": "Plane-wave PAW DFT in our DFT code. rev-vdW-DF2 made the structures and vibrations, from starts that learned potentials proposed, and r²SCAN+rVV10, optB88-vdW and RPBE are single points on those structures. optB88-vdW is close kin to rev-vdW-DF2, so their agreement shows little. RPBE has no dispersion, so it binds large fragments too weakly, to the slab and to each other. A star marks what is adsorbed. Energies are electronic, with no zero-point energy unless they say so. PET-MAD ran with D3 dispersion. The slab is Mo64, with its lowest 32 atoms held, in a cell of 1.12 nm² by 25 Å, with a dipole correction. Its k-mesh is 2×2 shifted for structures and 3×3 for energies, which are extrapolated from a Gaussian smearing of 0.2 eV. Each energy had a search for lower electronic states. rev-vdW-DF2's also tested for a magnet, and the other methods have spin only where it found one. In a bond or a structure the slab's atoms are marked (s) and the layer's (l), and z is from the slab's highest atom under the layer alone. Atoms count as bonded within 1.22 times the sum of their covalent radii plus 0.1 Å, and hollows of different stacking aren't told apart. Wavenumbers are with the slab held still, so by the reduced mass the stretch of a bond to one of its atoms is too low, by up to about half where that atom is much the lighter. The layer is held still too, so the stretch of a heavy atom's bond to one of its light atoms can be several times too low. The layer's copies are spectators, and whatever the equation names is added to them. Every structure has that same count, which stay whole on the slab but are arranged anew, and its energy is taken against the layer alone, as its own search arranged it, which needn't be the lowest way. What is added can squeeze the spectators into the rest of a small cell, which can cost more than on a wide face at this coverage. Only a metal atom that is added, bare or in a complex, may bond to spectators, and not if one of its ligands is their like. Any other bond to one counts as another species, and so as another step. Whether such a layer would form, or last at a process's temperature, isn't tested here.", "the_layer_alone_in_rev-vdW-DF2": {"copies_by_their_bonds": {"O to 3 Mo": 9}}, "known_errors": ["Against 9 binding energies of H, O and small molecules on Ru, Rh and Ir, derived from measurements, the mean absolute error was 0.33 eV (29% of the mean size) in rev-vdW-DF2, 0.49 (43%) in r²SCAN+rVV10, 0.33 (29%) in optB88-vdW and 0.29 (25%) in RPBE. In rev-vdW-DF2, all of them were too strong. RPBE's error is mostly that of NH₃ and two alkanes, which it binds too weakly or not at all. In rev-vdW-DF2, 7 differences between them of over 0.2 eV (0.61 on average) were 25% off, and 100% had the right sign. So rev-vdW-DF2 missed our pass mark (0.2 eV and 25%, with differences under 50% off and 85% right in sign). Trends between faces are barely tested. No measured case had a halogen, a precursor or a large ligand, or was on Mo or a compound.", "In all 26 whole reactions that were checked against tabulated enthalpies (of metal halides, carbonyls and RuO₄), all four methods put the way from the gaseous precursor to the film too far uphill, by a mean 1.6 to 1.9 eV a molecule (47% to 57% of the mean size). Their spread doesn't show this error, and how it's shared among the steps is unknown.", "That check is of clean faces. Among spectators only two values were checked, water's binding among O on Ru and CO's barrier to burning among O on Rh (with 0.44 of a layer, against the measured 0.5), and the mean absolute error was 0.18 eV (20% of the mean size) in rev-vdW-DF2, 0.33 (37%) in r²SCAN+rVV10, 0.18 (21%) in optB88-vdW and 0.27 (30%) in RPBE. These are too few for a pass.", "A lower arrangement may exist. A fragment that is no step's reactant has seldom had such a start.", "Of 161 random states and tops on covered faces, a search twice as long from another seed found one lower by over 0.1 eV for 29 (18%), by 1.12 eV at most, and only a higher one for 25. It found one for 1 of the 2 that had none.", "In 14 random cases with no spin in the narrower cells, VASP's r²SCAN+rVV10 gave the saddles' heights over their two ends within 0.008 eV of this program's on average (1.0% of their mean size), and 0.04 eV at worst."], "search": "The learned potential PET-MAD relaxed 56 starts, and then 32 changes to the lowest. One more had DFT's state on the clean face, held while the spectators settled. Some were set aside, as it broke up (2 starts). Another learned potential relaxed the lowest again. DFT relaxed 6 of the proposed structures.", "reaction": "Mo(solid) + 7 CH4(g) + H2O(g) → Mo(C6H6)(CO)* + 12 H2(g)", "its_energy_eV": {"covered": {"rev-vdW-DF2": 6.5, "r²SCAN+rVV10": 7.41, "optB88-vdW": 6.47, "RPBE": 8.98, "range": "2.51 eV, 34% of their mean size (0.94 eV without RPBE)", "signs": "agree"}, "clean": {"rev-vdW-DF2": 5.1, "r²SCAN+rVV10": 5.89, "optB88-vdW": 5.17, "RPBE": 7.97}}, "rise_from_the_clean_face_eV": {"rev-vdW-DF2": 1.4, "r²SCAN+rVV10": 1.52, "optB88-vdW": 1.3, "RPBE": 1.01, "range": "0.51 eV, 39% of their mean size (0.22 eV without RPBE)", "signs": "agree"}, "in_rev-vdW-DF2": {"bonded": "Mo to 4 Mo; C to 3 Mo; O to 2 Mo", "bonded_on_the_clean_face": "Mo to 4 Mo; C to 1 Mo (×3); C to 2 Mo (×3); C to 3 Mo; O to 1 Mo", "bonds_to_the_slab_Å": {"Mo1–Mo(s)": [2.58, 2.65, 2.91, 3.07], "C14–Mo(s)": [2.16, 2.31, 2.35], "O15–Mo(s)": [2.15, 2.26]}, "own_bonds_Å": {"Mo1–C2": 2.4, "Mo1–C4": 2.35, "C2–C4": 1.43, "Mo1–C6": 2.35, "C4–C6": 1.42, "Mo1–C8": 2.34, "C6–C8": 1.42, "Mo1–C10": 2.36, "C8–C10": 1.42, "Mo1–C12": 2.41, "C2–C12": 1.42, "C10–C12": 1.42, "Mo1–C14": 2.04, "C14–O15": 1.33}, "bader_charge_e": -0.65, "bader_charges_e": {"Mo1": 0.69, "C2": -0.1, "C4": -0.1, "C6": -0.09, "C8": -0.1, "C10": -0.11, "C12": -0.1, "C14": -0.19, "O15": -1.05}, "work_function_eV": {"the_layer_alone": 5.43, "with_it": 4.51}, "wavenumbers_cm-1": "40 48 67 101 135 148 265 286 299 312 327 360 384 409 429 500 586 587 621 755 841 854 896 922 949 956 993 995 1001 1127 1135 1137 1143 1317 1352 1422 1426 1471 1477 3095 3102 3105 3112 3116 3120", "to_the_nearest_spectators_Å": ["H11–O(l) 2.57", "O15–O(l) 2.68", "O15–O(l) 2.77"], "structure_Å": "Mo1 0.00 0.00 1.81; C2 -1.24 -1.49 3.22; H3 -1.71 -2.44 2.97; C4 0.11 -1.44 3.67; H5 0.70 -2.35 3.71; C6 0.68 -0.20 4.05; H7 1.72 -0.16 4.37; C8 -0.06 1.00 3.93; H9 0.40 1.96 4.16; C10 -1.40 0.96 3.45; H11 -1.98 1.88 3.33; C12 -2.00 -0.29 3.14; H13 -3.03 -0.32 2.79; C14 1.96 0.12 1.25; O15 3.24 0.12 1.62; Mo(s) 1.50 -1.28 -0.32; Mo(s) 0.73 1.42 -0.21; Mo(s) -1.15 -1.27 -0.21; Mo(s) -1.93 1.28 -0.21; Mo(s) 3.39 1.42 -0.08; Mo(s) 4.25 -1.17 0.06; O(l) -3.18 2.17 1.07; O(l) 5.83 -0.35 1.10; O(l) 4.88 2.27 1.05"}, "notes": ["Mo(C6H6)(CO)* is bound differently on the clean face (Mo to 4 Mo; C to 1 Mo (×3); C to 2 Mo (×3); C to 3 Mo; O to 1 Mo), so the two faces' values are of unlike states."], "doubts": ["Some of these results are doubtful; see the notes after them."], "notes_on_the_results": {"doubts": ["Mo(C6H6)(CO)* on the clean face has a ring that lies on the slab, and holds its Mo by only one carbon, so it's well on the way to splitting."]}, "run_times": ["a search for a fragment's layers with the learned potential PET-MAD (89 atoms): 1,288 s on 16 vCPUs (AMD EPYC).", "anneals by molecular dynamics, and relaxations with a learned potential, and not DFT (73 atoms): 126 s on one shared H100.", "relaxations with a learned potential, and not DFT, 2 runs (73 to 88 atoms): 1 to 2 s each on one shared H100.", "rev-vdW-DF2 relaxation of a slab in our DFT code, 11 runs (73 to 88 atoms): 36 to 454 s each on 16 vCPUs (AMD EPYC, Intel Xeon).", "rev-vdW-DF2 single point on a slab in our DFT code, with a search for lower electronic states, 4 runs (73 to 88 atoms): 22 to 728 s each on 16 vCPUs (AMD EPYC, Intel Xeon).", "a search for a fragment's poses with the learned potential PET-MAD (79 atoms): 627 s on 16 vCPUs (AMD EPYC).", "a search for a fragment's poses among spectators with the learned potential PET-MAD (88 atoms): 262 s on 16 vCPUs (AMD EPYC).", "a search for spectators' places around a held fragment with the learned potential PET-MAD (88 atoms): 67 s on 16 vCPUs (Intel Xeon).", "r²SCAN+rVV10 single point on a slab in our DFT code, with a search for lower electronic states, 2 runs (73 to 88 atoms): 98 to 280 s each on 16 vCPUs (AMD EPYC, Intel Xeon).", "optB88-vdW single point on a slab in our DFT code, with a search for lower electronic states, 2 runs (73 to 88 atoms): 59 to 149 s each on 16 vCPUs (AMD EPYC, Intel Xeon).", "RPBE single point on a slab in our DFT code, with a search for lower electronic states, 2 runs (73 to 88 atoms): 39 to 48 s each on 16 vCPUs (AMD EPYC).", "rev-vdW-DF2 force constants of an adsorbate by finite differences in our DFT code, 3 runs (88 atoms): 450 to 717 s each on 16 vCPUs (AMD EPYC)."]}